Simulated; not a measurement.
{"material": "amorphous SiO₂/largely crystalline HfO₂ with an oxide layer of 50% Ce and 50% Ga", "family": "dipole layers between amorphous silica and largely crystalline hafnia", "design": {"dopant": "Ce", "codopant": "Ga", "share": 50}, "added_cations_1e14_per_cm2": {"Ce": 3.63, "Ga": 3.63}, "method": "Learned potentials made this structure. NEP89 quenched the two films, and PET-MAD relaxed them, and then, with every mass set to 25 u, melted the middle of the stack at 5000 K, held it at 3200 K for 4.5 ps, cooled it to 1400 K in 9 ps and then to 100 K, and relaxed it. r²SCAN at 500 eV (PAW, Γ point, dipole correction) then relaxed it for up to 12 steps, towards 0.12 eV/Å. Atoms tagged 0 stayed where the potentials put them, and those tagged 2 moved as one body. The undoped stacks' and crystalline oxides' values were calculated beforehand in the DFT code, with the same PAW files. A threshold shift is the vacuum step of a blank, which is the same stack with a layer of HfO₂, less this stack's.", "check_against_measurements": "This method missed its check: for six elements, differences between mean shifts were 0.32 V off, where 0.25 was allowed and predicting no change gives 0.44. That supports a large change's direction, and not its size. The other quantities are unchecked. No measured shift was compared for Ce. No measured shift was compared for Ga.", "limits": "There is no silicon channel, gate metal or fixed charge, and the layer was put at the interface by hand. The potentials have no explicit long-range electrostatics. PET-MAD's energies favour large dipoles more than r²SCAN's do, so it probably exaggerates differences between layers. The slab's free faces can set its gap. The melt's height is fixed by an assumed volume for each oxide, which the added thickness mostly repeats.", "note": "This is one small glass. Its step scatters from glass to glass by 0.6 to 1.2 V, depending on the layer, so only the mean of many is a prediction. A state's shares are as the DFT code divides it among the atoms, and another division would give other shares.", "zero_of_the_shifts": "The blank only adds HfO₂ to HfO₂, which should shift nothing, yet its vacuum step lies 0.26 ± 0.05 V from that of the stack with no layer, for an unknown cause. So the zero of these shifts is unsure by about that much, and those from the blank were mostly more negative than the measured ones. This layer's mean shift is negative from the blank and positive from the stack with no layer, so the calculation doesn't show which way it moves a threshold.", "threshold_shift_of_all_cells_V": {"mean": -0.253, "standard_error": 0.059, "cells": 126, "mean_from_the_stack_with_no_layer": 0.024}, "r2SCAN": {"vacuum_step_hafnia_less_silica_eV": -2.342, "slab_gap_eV": 1.377, "highest_filled_state_shares": {"O": 0.93, "Si": 0.0, "Hf": 0.01, "Ce": 0.01, "Ga": 0.05}, "lowest_empty_state_shares": {"O": 0.04, "Si": 0.0, "Hf": 0.0, "Ce": 0.96, "Ga": 0.0}, "threshold_shift_V": 1.197, "largest_force_left_eV_per_angstrom": 0.104, "dopants": {"Ce": {"effective_coordination_number": 4.73, "oxygen_bond_angstrom": 2.222, "share_of_its_oxygens_on_Si": 0.37, "share_of_its_oxygens_on_Hf": 0.58}, "Ga": {"effective_coordination_number": 3.89, "oxygen_bond_angstrom": 1.826, "share_of_its_oxygens_on_Si": 0.23, "share_of_its_oxygens_on_Hf": 0.38}}, "Si_O_Si_bridges": 41, "oxygens_on_one_Si": 15, "O_O_bonds": 0}, "structure_from_the_learned_potentials": {"cell_angstrom": [10.5, 10.5, 29.0], "elements": "O O O O O O O O O Si O O Si Si O Si Si Si O O O O O O O Si O O O O O Si O O O O O O O O O O Si Si Si O Si O O O Si O O O Si Si O O Si Si Si O Si O Si Si O O Si O Si Si O Hf O O Hf Hf Hf O O Hf Hf O O O O Hf O O O O Hf Hf Hf Hf Hf O O O O Hf Hf O O O Hf O Hf O O O Hf Hf O O Hf O O Hf O Hf O O O Hf Hf O O O O O O Hf O O O O O O O O O O O O O O O Ce Ga Ce O O O Ce O Ga O O Ga O Ga O Ce O", "tags": "0110111011010100010100100010011100100001110011011111110100010000010011112111221212211112112211111122211222221222112122222212122111112212221211111111111111111111111111", "positions_angstrom": [[2.528, 2.356, 7.756], [3.043, 8.256, 10.996], [9.506, 0.486, 10.669], [9.384, 2.866, 5.483], [2.164, 1.95, 12.373], [1.291, 4.496, 11.111], [6.728, 0.317, 16.071], [5.701, 1.542, 8.141], [3.884, 2.55, 10.194], [1.813, 8.019, 9.92], [9.777, 0.232, 5.753], [0.911, 6.935, 10.627], [1.121, 2.605, 8.53], [3.3, 9.022, 15.042], [4.651, 5.591, 5.214], [5.046, 5.304, 8.368], [5.757, 1.38, 6.529], [9.904, 9.671, 9.778], [10.267, 6.33, 7.569], [7.645, 1.03, 12.7], [6.161, 8.542, 7.871], [0.676, 4.146, 8.374], [5.877, 2.604, 15.092], [8.3, 8.687, 6.201], [2.06, 7.514, 8.354], [2.782, 2.344, 6.137], [2.031, 9.409, 14.097], [6.246, 7.569, 5.428], [6.214, 5.723, 7.336], [9.265, 8.378, 10.515], [0.99, 9.409, 9.777], [0.135, 5.608, 11.009], [2.756, 3.814, 5.45], [6.211, 10.37, 6.054], [6.25, 1.681, 10.629], [10.495, 1.789, 7.689], [9.468, 9.701, 8.208], [2.093, 6.323, 6.044], [4.251, 1.66, 5.915], [5.005, 9.22, 9.84], [1.286, 2.048, 10.008], [6.923, 7.324, 10.122], [6.706, 8.83, 6.374], [8.045, 3.649, 6.07], [4.014, 9.571, 11.038], [7.734, 7.533, 12.608], [3.29, 5.213, 6.032], [7.221, 9.692, 11.061], [2.774, 8.589, 16.508], [4.698, 6.636, 9.199], [2.651, 1.733, 10.829], [5.639, 4.01, 9.169], [3.007, 0.212, 10.612], [9.908, 5.656, 12.455], [1.117, 7.121, 7.083], [9.27, 1.153, 12.142], [1.428, 1.684, 5.489], [7.371, 4.934, 5.242], [9.78, 4.975, 8.335], [10.103, 9.26, 18.958], [6.162, 5.963, 5.731], [6.855, 2.518, 6.093], [9.676, 9.382, 6.637], [8.59, 4.231, 7.51], [10.389, 1.69, 6.057], [5.705, 7.907, 9.253], [3.717, 4.89, 7.562], [0.492, 8.458, 6.391], [6.464, 0.453, 11.663], [9.456, 5.29, 9.885], [5.356, 2.437, 9.494], [7.806, 8.196, 11.164], [3.461, 9.091, 23.786], [3.257, 9.447, 18.203], [1.198, 8.911, 18.584], [3.917, 0.046, 15.243], [1.712, 2.69, 23.356], [1.712, 7.939, 23.354], [6.963, 4.097, 18.484], [6.964, 6.65, 23.723], [4.966, 8.056, 17.843], [3.461, 5.275, 22.256], [5.212, 7.938, 23.355], [3.452, 0.519, 20.126], [4.366, 7.906, 14.615], [3.75, 4.291, 13.516], [6.936, 2.776, 19.969], [10.465, 0.025, 22.255], [2.155, 3.316, 18.965], [3.038, 2.495, 15.808], [10.46, 3.84, 23.78], [5.21, 9.405, 21.967], [1.612, 1.464, 19.525], [5.215, 6.912, 19.612], [5.324, 1.423, 19.658], [0.289, 4.419, 18.537], [4.71, 1.511, 16.301], [5.479, 5.533, 17.979], [10.463, 6.651, 23.722], [3.463, 1.4, 23.729], [1.712, 4.154, 21.965], [5.171, 6.743, 16.019], [3.506, 4.595, 18.196], [8.714, 9.409, 21.963], [1.714, 1.428, 21.775], [8.715, 6.68, 21.768], [8.712, 2.688, 23.349], [10.463, 9.092, 23.78], [8.606, 1.483, 19.459], [6.959, 3.839, 23.776], [5.208, 1.426, 21.769], [6.963, 1.399, 23.72], [8.653, 6.745, 19.648], [1.523, 7.248, 19.803], [5.212, 6.677, 21.771], [8.6, 3.803, 14.934], [5.21, 2.689, 23.35], [8.711, 4.157, 21.961], [8.717, 1.429, 21.767], [10.461, 5.274, 22.254], [1.714, 6.676, 21.771], [6.962, 0.023, 22.254], [8.764, 5.088, 18.321], [3.462, 3.842, 23.782], [4.97, 0.23, 18.002], [6.961, 5.274, 22.254], [3.462, 0.024, 22.26], [10.476, 0.164, 20.069], [3.398, 8.081, 19.801], [7.936, 2.446, 17.684], [1.829, 5.884, 18.411], [3.808, 5.389, 20.045], [1.715, 9.403, 21.963], [8.713, 7.941, 23.351], [6.973, 7.946, 19.599], [3.462, 6.649, 23.726], [10.462, 1.4, 23.726], [5.209, 4.156, 21.96], [1.122, 3.633, 14.154], [6.962, 9.09, 23.78], [6.923, 0.235, 20.003], [9.181, 8.035, 18.127], [6.922, 5.473, 20.116], [10.171, 8.161, 20.259], [10.278, 2.632, 19.366], [6.957, 7.707, 16.215], [10.264, 1.691, 15.752], [9.624, 2.724, 12.133], [6.168, 5.461, 14.923], [1.487, 0.907, 14.507], [2.755, 4.158, 14.992], [8.023, 1.689, 15.309], [10.491, 5.643, 20.165], [10.134, 0.49, 13.349], [2.198, 0.68, 17.854], [7.996, 5.524, 13.368], [6.714, 4.196, 12.593], [0.844, 3.32, 12.345], [5.01, 10.314, 12.168], [9.066, 10.404, 18.21], [5.45, 4.028, 13.906], [4.952, 2.911, 18.163], [10.313, 3.548, 15.438], [3.547, 5.289, 16.27], [7.057, 9.128, 17.628], [0.718, 4.445, 16.648]]}, "structure_after_r2SCAN": {"cell_angstrom": [10.5, 10.5, 29.0], "elements": "O O O O O O O O O Si O O Si Si O Si Si Si O O O O O O O Si O O O O O Si O O O O O O O O O O Si Si Si O Si O O O Si O O O Si Si O O Si Si Si O Si O Si Si O O Si O Si Si O Hf O O Hf Hf Hf O O Hf Hf O O O O Hf O O O O Hf Hf Hf Hf Hf O O O O Hf Hf O O O Hf O Hf O O O Hf Hf O O Hf O O Hf O Hf O O O Hf Hf O O O O O O Hf O O O O O O O O O O O O O O O Ce Ga Ce O O O Ce O Ga O O Ga O Ga O Ce O", "tags": "0110111011010100010100100010011100100001110011011111110100010000010011112111221212211112112211111122211222221222112122222212122111112212221211111111111111111111111111", "positions_angstrom": [[2.528, 2.356, 7.756], [3.006, 8.217, 11.016], [9.479, 0.498, 10.622], [9.384, 2.866, 5.483], [2.122, 1.942, 12.382], [1.163, 4.509, 11.131], [6.503, 0.333, 16.075], [5.701, 1.542, 8.141], [3.858, 2.533, 10.187], [1.786, 7.989, 9.921], [9.777, 0.232, 5.753], [0.857, 6.923, 10.625], [1.121, 2.605, 8.53], [3.133, 8.955, 14.95], [4.651, 5.591, 5.214], [5.046, 5.304, 8.368], [5.757, 1.38, 6.529], [9.895, 9.659, 9.766], [10.267, 6.33, 7.569], [7.603, 0.92, 12.705], [6.161, 8.542, 7.871], [0.676, 4.146, 8.374], [5.726, 2.57, 14.999], [8.3, 8.687, 6.201], [2.06, 7.514, 8.354], [2.782, 2.344, 6.137], [1.975, 9.322, 13.874], [6.246, 7.569, 5.428], [6.214, 5.723, 7.336], [9.241, 8.38, 10.521], [0.979, 9.393, 9.798], [0.019, 5.634, 11.021], [2.756, 3.814, 5.45], [6.211, 10.37, 6.054], [6.197, 1.694, 10.664], [10.495, 1.789, 7.689], [9.468, 9.701, 8.208], [2.093, 6.323, 6.044], [4.251, 1.66, 5.915], [4.93, 9.21, 9.802], [1.272, 2.05, 10.018], [6.877, 7.325, 10.138], [6.706, 8.83, 6.374], [8.045, 3.649, 6.07], [3.978, 9.524, 11.035], [7.658, 7.678, 12.627], [3.29, 5.213, 6.032], [7.196, 9.727, 10.911], [2.438, 8.623, 16.374], [4.676, 6.632, 9.193], [2.634, 1.723, 10.834], [5.622, 4.007, 9.179], [2.978, 0.195, 10.678], [9.736, 5.698, 12.441], [1.117, 7.121, 7.083], [9.231, 1.006, 12.144], [1.428, 1.684, 5.489], [7.371, 4.934, 5.242], [9.78, 4.975, 8.335], [9.775, 9.189, 18.914], [6.162, 5.963, 5.731], [6.855, 2.518, 6.093], [9.676, 9.382, 6.637], [8.59, 4.231, 7.51], [10.389, 1.69, 6.057], [5.674, 7.905, 9.237], [3.717, 4.89, 7.562], [0.492, 8.458, 6.391], [6.422, 0.416, 11.621], [9.394, 5.29, 9.869], [5.336, 2.437, 9.484], [7.765, 8.23, 11.132], [3.114, 9.018, 23.743], [2.9, 9.378, 18.124], [0.857, 8.811, 18.507], [3.752, -0.028, 15.17], [1.365, 2.618, 23.313], [1.366, 7.867, 23.31], [6.625, 4.027, 18.468], [6.617, 6.577, 23.679], [4.619, 7.981, 17.786], [3.114, 5.203, 22.212], [4.866, 7.866, 23.311], [3.121, 0.44, 20.08], [4.186, 7.803, 14.621], [3.735, 4.211, 13.386], [6.604, 2.693, 19.939], [10.119, -0.047, 22.212], [1.836, 3.23, 18.924], [2.881, 2.414, 15.704], [10.113, 3.768, 23.736], [4.864, 9.333, 21.923], [1.282, 1.397, 19.494], [4.861, 6.845, 19.568], [4.982, 1.344, 19.6], [-0.067, 4.33, 18.526], [4.549, 1.449, 16.221], [5.149, 5.463, 17.951], [10.116, 6.579, 23.679], [3.117, 1.328, 23.685], [1.366, 4.082, 21.921], [4.943, 6.643, 16.044], [3.139, 4.518, 18.122], [8.368, 9.337, 21.919], [1.368, 1.355, 21.731], [8.369, 6.608, 21.725], [8.365, 2.616, 23.306], [10.116, 9.02, 23.737], [8.28, 1.42, 19.428], [6.613, 3.766, 23.732], [4.862, 1.354, 21.725], [6.617, 1.327, 23.676], [8.308, 6.688, 19.61], [1.187, 7.17, 19.76], [4.865, 6.605, 21.727], [8.441, 3.793, 14.957], [4.864, 2.616, 23.306], [8.365, 4.085, 21.918], [8.371, 1.357, 21.723], [10.115, 5.202, 22.211], [1.368, 6.604, 21.727], [6.616, -0.05, 22.21], [8.423, 5.027, 18.308], [3.116, 3.769, 23.738], [4.635, 0.162, 17.939], [6.614, 5.202, 22.21], [3.116, -0.049, 22.216], [10.149, 0.081, 20.028], [3.052, 8.009, 19.743], [7.663, 2.397, 17.664], [1.494, 5.808, 18.368], [3.473, 5.298, 19.983], [1.368, 9.331, 21.919], [8.367, 7.869, 23.307], [6.622, 7.869, 19.556], [3.115, 6.577, 23.682], [10.116, 1.327, 23.682], [4.863, 4.083, 21.916], [1.031, 3.735, 14.101], [6.616, 9.018, 23.736], [6.576, 0.159, 19.936], [8.839, 7.97, 18.103], [6.576, 5.396, 20.085], [9.839, 8.097, 20.227], [9.95, 2.564, 19.396], [6.702, 7.657, 16.228], [10.104, 1.608, 15.512], [9.62, 2.55, 12.36], [6.012, 5.392, 14.991], [1.332, 0.767, 14.349], [2.718, 4.063, 14.839], [7.809, 1.721, 15.25], [10.157, 5.585, 20.129], [10.116, 0.156, 13.205], [1.825, 0.601, 17.828], [7.923, 5.747, 13.561], [6.776, 4.376, 12.618], [0.782, 3.288, 12.315], [5.01, 10.225, 12.165], [8.744, 10.344, 18.17], [5.439, 4.042, 13.805], [4.669, 2.832, 18.086], [10.194, 3.472, 15.307], [3.285, 5.218, 16.193], [6.734, 9.112, 17.612], [0.39, 4.318, 16.673]]}, "run_times": ["melt and quench of 2 cells with the learned potential PET-MAD, 64 runs (166 atoms): 2,570 to 5,156 s each on 4 vCPUs (AMD EPYC, Intel Xeon).", "r²SCAN relaxation, 128 runs (166 atoms): 388 to 4,850 s each on 16 vCPUs (AMD EPYC, Intel Xeon).", "HSE06 single point, 4 runs (166 atoms): 879 to 1,239 s each on 16 vCPUs (AMD EPYC, Intel Xeon)."]}